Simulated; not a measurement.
{"formula": "Sc6CO2N3", "space_group": "C2/m", "property": "optical response and colour of a metal", "method": {"name": "r²SCAN", "program": "dft", "known_error": "In our tests on 21 metals, its reflectance near 633 nm missed the measured one by 4 percentage points in the median, but by 19 to 28 in copper, TiN and AuAl₂, and in an earlier test by 38 in VN."}, "notes": ["The spectrum is that of independent particles, without local fields or spin–orbit coupling. The free electrons' damping isn't calculated, but taken as 0.1 eV. The transitions between bands are smeared by 0.1 eV, and their lifetimes, which would smooth peaks and dips, are left out.", "A reflectance is a flat surface's at normal incidence, and the colour is that of its mirror reflection in daylight. They and ε are means over polarisations. The film is free-standing and has that mean ε, and the sunlight is AM1.5G. The sphere is far smaller than the wavelength, and a value for a range is a mean over photon energy.", "The lowest plasmon is taken as the first energy at which ε₁ rises through zero with an ε₂ under 2, or under 5 if that zero is sharp. The strongest peak of energy loss can lie far higher."], "structure": {"cell": {"a": 5.521, "b": 9.56, "c": 5.522, "beta": 109.49}, "sites": [["Sc", "4i", 0.243, 0, 0.746], ["Sc", "8j", 0.2493, 0.1638, 0.2568], ["C", "2a", 0, 0, 0], ["O", "4g", 0, 0.3337, 0], ["N", "2d", 0, 0.5, 0.5], ["N", "4h", 0, 0.1672, 0.5]], "relaxed_in": "r²SCAN", "starting_structure": "a calculated one from the Alexandria database"}, "values": {"unscreened_plasma_energy_of_free_electrons_eV": 3.91, "least_unscreened_plasma_energy_over_polarisations_eV": 3.83, "polarisation_of_plasmon_and_onset": "none, as they are those of the mean ε", "lowest_plasmon_eV": 1.44, "interband_onset_eV": null, "width_of_clear_window_above_plasmon_eV": 0.48, "reflectance_percent": {"450 nm": 25, "550 nm": 23, "633 nm": 18, "650 nm": 17}, "permittivity_at_633_nm": {"ε1": 5.9, "ε2": 1.5}, "interband_ε2": {"0.5 eV": 5.3, "0.75 eV": 1.4, "1 eV": 0.61, "1.25 eV": 0.33, "1.5 eV": 0.2, "2 eV": 1.6, "3 eV": 4.5, "5 eV": 6.3}, "colour_CIELAB": {"L*": 54, "a*": -4, "b*": -4, "C*": 6}, "sunlight_absorbed_by_an_opaque_piece_percent": 61, "daylight_through_a_10_nm_film_percent": 68, "width_of_hyperbolic_range_eV": 0.0, "absorption_of_a_small_sphere_in_water_um2_per_um3": {"400 to 700 nm": 9.0, "700 to 1350 nm": 22}, "mean_interband_ε2_from_800_to_2500_nm": 1.1}, "ground_state": {"method": "r²SCAN", "program": "dft", "energy_above_hull_meV_per_atom": 0, "magnetic_order": "none"}, "notes_on_the_results": {"notes": ["The free electrons' plasma energy is 3.91 eV (4.1 at 34° from a, 3.9 at 14° from c and 3.8 along b). With the transitions between bands, the lowest plasmon lies at 1.44 eV, where the mean ε₁ rises through zero and ε₂, with the free electrons' part, is 0.73.", "Up to 8 eV, the mean ε₂ of the transitions between bands has a local peak of 4.9 at 2.8 eV. It is already over 1 at 0.3 eV, the lowest energy that is looked at, so no onset is given. But it falls under 1 higher up. Counting only energies below 5 eV, it stays there longest from 0.84 eV, and that stretch ends at 1.92 eV. It stays under 1 from the plasmon up to 1.92 eV, which is a clear window of 0.48 eV.", "At 633 nm, depending on the polarisation, the reflectance runs from 16 to 21%, a contrast of 4 points by the unrounded values.", "Between 0.5 and 5 eV, a small sphere of it in water absorbs with its most prominent peak at 1.23 eV, where its cross-section for each volume is 111 μm² per μm³ and ε is −3.5 + 1.1i for the polarisation that absorbs most. The sphere's plasmon needs ε₁ near −3.5 and a small ε₂."]}, "run_times": {"this_property": ["r²SCAN single point with independent-particle optics (12 atoms, 8×8×8 k-mesh, 127 bands, k·p interpolation between the k-points): 49 s on 16 vCPUs (AMD EPYC)."]}}